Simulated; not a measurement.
{"formula": "Cs3RbRh2O6", "space_group": "C2/m", "property": "refractive index and optical absorption", "method": {"name": "r²SCAN+rVV10 by independent particles, moved to HSE06's gap, without excitons, local fields, phonons or spin–orbit coupling", "program": "dft", "known_error": "We have no test on magnets, and in our tests on 54 other crystals with direct gaps over 1.2 eV, it missed the refractive index measured below the gap by 3% on average."}, "notes": ["The onsets share the error of HSE06's gap. In our one test on a magnet of a 4d or 5d metal HSE06's gap was about 2 eV wider than the measured one, and in 44 magnetic insulators of 3d metals it missed by 0.7 eV on average.", "The remaining notes are on the crystal's structure and ground state.", "Without a U, the gap in r²SCAN+rVV10 of a compound with moments on an open d shell can be several times too narrow.", "r²SCAN+rVV10 can choose the wrong magnetic order, or give one to a crystal that really has none."], "caution": "Some of these results are doubtful; see the notes after them.", "values": {"refractive_index_at_long_wavelengths": 1.88, "electronic_permittivity": 3.54, "refractive_index_at_589_nm": 2.07, "refractive_index_at_589_nm_by_polarisation": {"at 51° from c": 1.51, "at 38° from a": 1.99, "along b": 2.71}, "birefringence_at_long_wavelengths": 0.342, "birefringence_at_589_nm": 1.195, "abbe_number": null, "onset_of_direct_absorption_at_1_per_μm_eV": 2.04, "onset_above_band_gap_eV": 0.02, "onset_of_direct_absorption_at_10_per_μm_eV": 2.11, "direct_absorption_at_589_nm_per_μm": 9.8, "efficiency_of_an_ideal_solar_cell_0.5_μm_thick_by_direct_absorption_percent": 11.5}, "structure": {"cell": {"a": 11.355, "b": 6.737, "c": 7.666, "beta": 102.69}, "sites": [["Cs", "2a", 0, 0, 0], ["Cs", "4i", 0.3322, 0, 0.7439], ["Rb", "2c", 0, 0, 0.5], ["Rh", "4i", 0.3326, 0, 0.2593], ["O", "4i", 0.1986, 0, 0.3524], ["O", "8j", 0.1111, 0.2652, 0.7809]], "relaxed_in": "r²SCAN+rVV10", "starting_structure": "a calculated one from the Alexandria database"}, "ground_state": {"method": "r²SCAN+rVV10", "program": "dft", "energy_above_hull_meV_per_atom": 88, "magnetic_order": "antiferromagnetic", "kind_of_order_is_decided_in_this_method": false}, "notes_on_the_results": {"notes": ["Every transition is moved up by 1.42 eV, which makes the least direct gap 2.04 eV, as in HSE06. The band gap in HSE06 is 2.02 eV, and without phonons nothing is absorbed between the two.", "The transition across r²SCAN+rVV10's least direct gap is weak: its Kane energy 2|p|²/m is 0.02 eV, as a mean over polarisations. No transition at that point up to 3.0 eV higher has a mean Kane energy of 1 eV. But absorption is strong just above that gap, so the transition across the least direct gap doesn't describe the edge.", "Some polarisation reaches 1 per μm at 2.04 eV, and each has done so by 2.19 eV. But they don't all reach it at once until 3.33 eV.", "Up to 9 eV, the mean ε₂, smoothed by 0.1 eV, has 6 peaks, of which the lowest in energy and the most prominent are 1.2 at 2.1 eV, 2.7 at 4.9 eV, 7.2 at 6.6 eV and 3.9 at 8.2 eV.", "Light of 589 nm lies above the direct gap, so the index there is the real part of a complex one, which we haven't tested and which can change fast with the wavelength. The mean index doesn't rise from 656 nm to 486, where it is 2.02 and 1.86, so it has no Abbe number.", "The mean indices, the absorption, its onsets and the efficiency are from n and k averaged over the three principal polarisations, whose permittivities are the eigenvalues of the complex tensor. The electronic permittivity is the mean of those eigenvalues in the static limit, and so needn't be the mean index squared. At 589 nm the three polarisations have indices of 1.52, 1.99 and 2.71, and coefficients 4πk/λ of 3.6, 1.1 and 25 per μm. The onsets that are given for single polarisations are for linear ones, which needn't be these. Where the polarisations differ much, a real film or powder can be far from their mean, depending on its grains' size and orientation.", "Sunlight (AM1.5G) offers 14.1 mA/cm² above the band gap of 2.02 eV, of which a film 500 nm thick on a mirror, with no reflection at its front, absorbs 7.3. With only the radiative loss of a perfect absorber with that gap, a film's efficiency would be 11.5%. That is as uncertain as the absorption near the edge.", "The shift exceeds the gap that it corrects, so the strength of the absorption near the edge is uncertain. Where that absorption is strong, the index is uncertain too, even at long wavelengths. In a magnet one shift for all transitions is crude, and those within an ion's own shell, which colour many such crystals, are missing.", "The remaining notes are on the crystal's structure and ground state.", "The crystal's relaxation began in space group P-3m1 with 12 atoms in the primitive cell, and didn't keep that symmetry.", "The magnetic order is undecided, since the lowest states are too close to rank with confidence.", "The ground state leaves out spin–orbit coupling, which is strong on Rh, and can change or remove the moments, and with them the order and any gap."]}, "run_times": {"this_property": ["HSE06 single point with band energies (24 atoms, 15 k-points, bands at 5 k-points, spin-polarised): 95 s on 16 vCPUs (Intel Xeon).", "r²SCAN+rVV10 single point with independent-particle optics (24 atoms, 72 k-points, 36-point k-mesh for the optics, 231 bands, k·p interpolation between the k-points, spin-polarised): 2.0 min on 16 vCPUs (Intel Xeon).", "r²SCAN+rVV10 single point with independent-particle optics (24 atoms, 72 k-points, 1 k-point for the optics, 56 empty bands, spin-polarised): 63 s on 16 vCPUs (Intel Xeon).", "Together these used 74 vCPU-minutes."]}}